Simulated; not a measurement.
{"property": "core-level binding energies and their shifts (XPS)", "surface": "AlN(0001), with three F for every four top Al atoms", "species": "HfCl4 (hafnium tetrachloride), adsorbed whole. Its Hf is bonded to 2 F of the surface; 2 of its Cl are each bonded to 1 Al of the surface. Within the slab 5 Al–F bonds opened and 1 Al–F bond formed.", "structure_from": "r²SCAN+rVV10 in our DFT code relaxed it, after a search with a learned potential. It's the lowest structure found in which the adsorbate stays whole, and its reactions, which may lead lower, weren't searched for. In that functional it lies at -3.41 eV from the clean slab and the free adsorbate.", "series": ["Core levels after adsorption of the compounds MCl4 on AlN(0001), with three F for every four top Al atoms, changing the central atom M", "Core levels after adsorption of HfCl4 on F-ended (0001) faces of semiconductors, changing the compound", "Core levels after adsorption of HfCl4 on AlN(0001), changing how the surface is ended"], "slab": "The slab was cut from the bulk crystal, with 4 bilayers, and H on three in four of the back's N atoms, which fills its bands. The lowest 2 bilayers and those H are held. The top's arrangement is the lowest in DFT of several that annealing with the learned potential PET-MAD-S proposed. Here its cell has 48 N, 48 Al, 9 H, 9 F, Hf and 4 Cl in all, on 1.00 nm², which makes 1.00 of the added species per nm². The slab is undoped, so the field of the crystal's spontaneous polarisation isn't screened by carriers. Its lowest empty level lies at its back, which narrows its gap and can take an adsorbate's electron. In the pattern that was calculated for this cell, two F in three lean into uneven bridges.", "definition": "A binding energy is the energy that takes one electron out of that atom's core shell, with the other electrons relaxed and the nuclei held, as in the main line of an X-ray photoelectron spectrum (XPS). It counts from the clean face's vacuum level, with the substrate's own lines held where they are on the clean face, as spectra are aligned in practice. A measured spectrum counts from the sample's Fermi level, and so lies several eV lower, so it's the distances between the lines here, the substrate's included, that compare with one. A shift is this line less the other, so that a positive one is a higher binding energy. Its initial-state part is the change in the depth of the shell's Kohn–Sham level without a hole, and its final-state part is the rest, which is negative where the hole is better screened. Satellites, multiplets and vibrations are left out.", "method": "Plane-wave PAW DFT in VASP 6.6.1, in r²SCAN, HSE06 and PBEsol, all on that one structure, with a cutoff of 450 eV, real-space projectors, Gaussian smearing of 0.05 eV, the Γ point, and the Coulomb kernel cut off across the vacuum. The PAW files are N_GW, Al_GW, H, F, Hf_sv_GW and Cl_GW. Each energy is the difference of two self-consistent total energies, with and without the hole (ΔSCF). The hole is spherical and has no spin, and the rest of the core is frozen. The runs have no spin. The electron leaves the slab. Our own classical correction turns the thin slab, with a hole in every cell, into a thick solid with one hole. It treats the hole as a charge in a layered dielectric (after Komsa and Pasquarello, Phys. Rev. Lett. 110, 095505, 2013), whose permittivity is the slab's own answer to a field in r²SCAN. With a hole the bands' fillings are held, with few or no empty bands, so VASP's warnings of too few bands and of their order are expected. The energy is minimised until a step gains under 3 meV, or for at most 16 steps (twice, if those still gain over 30), in PBEsol from the ground state's orbitals, and then in each other functional from the last one's. That aims at the state which grows out of the ground state, though where the hole pulls an empty level down, electrons can drift into it. Charges are Bader's, from critic2, and count the hole's own. They're only a rough guide to a shift, since a hole makes its atom's basin swell, and the border between two atoms of one element moves easily. So a species' gain of Bader electrons overstates what the hole draws from the slab, most of all where its atom is bonded to the surface. A bond here is a distance within about 0.4 Å of the sum of two covalent radii.", "scale": "The calculation gives only differences, so each functional is made to match one measured line of each element, which no shift depends on: Hf 4f7/2 at 14.2 eV from the Fermi level in hafnium (as given by the X-Ray Data Booklet), with HSE06 made to match r²SCAN on HfCl4 gas instead; Cl 2p3/2 at 207.39 eV in HCl gas (as given by Beach, 1985); Al 2p3/2 at 72.7 eV from the Fermi level in aluminium (as given by Preobrajenski et al., 2021), with HSE06 made to match r²SCAN on AlCl3 gas instead; F 1s at 694.31 eV in HF gas (as given by Beach, 1985); N 1s at 405.52 eV in NH3 gas (as given by Jana and Herbert, 2023). ", "known_errors": "Our lab check was on OH, water and small molecules on oxides, half of them on TiO₂. r²SCAN missed 14 measured shifts between two lines of one element in one sample by 0.30 eV on average, or 11% of their mean size (HSE06 by 0.31 eV and PBEsol by 0.29 eV), and by 1.1 at most, and had the right sign in 14 of the 14 of 0.2 eV or more. It missed 4 distances between lines of unlike elements by 0.34 eV on average, or 0.16% (HSE06 by 0.26 eV and PBEsol by 0.53 eV), and by 0.5 at most. That met our own marks. It had no case like this one, with such a species on this sort of substrate, so these values' errors may be larger. A transition metal's own line in a compound is less sure: r²SCAN missed 6 measured shifts of Ti, Cr, Fe and Co between gases by 0.45 eV on average, or 18% (HSE06 by 0.30 eV). The scale of Hf and Al is set in a metallic crystal, and carries over to other materials less well. On such scales r²SCAN's binding energies of gases were off from measurements by -0.1 to +0.1 eV for Sn, -1.2 to -0.3 eV for Ti, -1.1 to -0.3 eV for Cr, +0.3 to +0.4 eV for Fe and +0.2 to +0.9 eV for Co (at most 0.3%), and no other element was tested. A distance between such a line and another element's has that error too, and shifts between like compounds should be surer. On the molecules by which we chose the PAW files, r²SCAN's shifts differed on average from those of all-electron PySCF, whose whole core relaxes, by 0.04 eV for Hf (2%; 3 molecules; 0.25 eV in the final-state part alone), 0.09 eV for Cl (3%; 7 molecules; 0.03 eV in the final-state part alone), 0.15 eV for Al (6%; 6 molecules; 0.09 eV in the final-state part alone), 0.03 eV for F (3%; 8 molecules; 0.01 eV in the final-state part alone) and 0.04 eV for N (1%; 8 molecules; 0.02 eV in the final-state part alone). In tests on a few insulators and semiconductors, a line moved by 0.03 eV on average and 0.16 at most with the holes twice as far apart, at the same coverage (21 holes, in PBEsol); by 0.03 eV on average and 0.10 at most with a thicker slab (9 holes, in PBEsol); by 0.01 eV on average and 0.08 at most with a finer k-mesh (15 holes, in PBEsol); by 0.03 eV on average and 0.13 at most with a cutoff of 600 eV and exact projectors (9 holes, in r²SCAN). Between our thin slabs of one compound, the distance of the substrate's own lines from each other varies by up to about 0.4 eV (0.7 in SrTiO₃). No shift of a surface species from a free molecule was checked against measurements, and such a one also has the error of the face's vacuum level. The lines are for this coverage, and include the field of the species in the other cells. In three PBEsol tests outside metals, a quarter of the coverage moved a line by 0.14 to 0.37 eV, or 14 to 27% of the species' change to the vacuum level. A line also depends on its structure: bonds 0.02 Å shorter moved one molecule's Hf 4f by 0.22 eV.", "substrate": {"about": "Its own lines are of a hole on one atom near the clean slab's middle, which is only 5 Å under its outermost atoms, moved by their initial-state shifts to the mean of that element's atoms there.", "doubt": "This polar slab has a field of its own, which tilted the inner levels by about 0.38 eV a bilayer in a PBEsol test of one ending. That lowers the top's lines against the substrate's own by roughly 0.55 eV, which isn't taken out, and can be most of a shift.", "binding_energy_eV": {"Al 2p3/2": {"r²SCAN": 80.04, "HSE06": 80.06, "PBEsol": 79.88}, "N 1s": {"r²SCAN": 403.33, "HSE06": 403.48, "PBEsol": 403.47}}, "standard_deviation_of_those_atoms'_levels_in_r²SCAN_eV": {"Al": 0.25, "N": 0.09}, "electronic_permittivity_in_the_slab's_middle_in_r²SCAN": 4.3, "change_of_the_vacuum_level_from_the_clean_face's_in_r²SCAN_eV": 0.69}, "lines": [{"line": "Hf 4f7/2", "atom": "Hf1", "which_is": "Hf in HfCl4, bonded to 4 Cl, and to 2 F of the surface", "atoms_like_it_with_itself": 1, "bond_lengths_ang": {"Cl": [2.29, 2.3, 2.58, 2.63], "surface F": [2.12, 2.12]}, "height_over_the_clean_face's_outermost_heavy_atom_ang": 1.4, "binding_energy_eV": {"r²SCAN": 23.98, "HSE06": 24.02, "PBEsol": 23.53}, "shifts": [{"from": "free HfCl4's Hf bonded to 4 Cl", "eV": {"r²SCAN": -0.29, "HSE06": -0.24, "PBEsol": -0.35}, "initial-state_part_in_r²SCAN_eV": 0.73, "final-state_part_in_r²SCAN_eV": -1.02}], "in_r²SCAN": {"bader_charge_without_and_with_the_hole_e": [2.5, 2.53], "species'_gain_of_bader_electrons_with_the_hole": 0.21, "correction_for_the_hole's_images_already_included_eV": 3.69}}, {"line": "Cl 2p3/2", "atom": "Cl2", "which_is": "Cl in HfCl4, bonded to Hf, and to Al of the surface", "atoms_like_it_with_itself": 2, "bond_lengths_ang": {"Hf": [2.58], "surface Al": [2.3]}, "height_over_the_clean_face's_outermost_heavy_atom_ang": 0.6, "binding_energy_eV": {"r²SCAN": 205.64, "HSE06": 205.67, "PBEsol": 205.62}, "shifts": [{"from": "free HfCl4's Cl bonded to Hf", "eV": {"r²SCAN": -0.49, "HSE06": -0.48, "PBEsol": -0.52}, "initial-state_part_in_r²SCAN_eV": 0.66, "final-state_part_in_r²SCAN_eV": -1.15}], "in_r²SCAN": {"bader_charge_without_and_with_the_hole_e": [-0.7, 0.02], "species'_gain_of_bader_electrons_with_the_hole": 0.15, "correction_for_the_hole's_images_already_included_eV": 3.47}}, {"line": "Cl 2p3/2", "atom": "Cl3", "which_is": "Cl in HfCl4, bonded to Hf", "atoms_like_it_with_itself": 2, "bond_lengths_ang": {"Hf": [2.29]}, "height_over_the_clean_face's_outermost_heavy_atom_ang": 2.9, "binding_energy_eV": {"r²SCAN": 204.81, "HSE06": 204.83, "PBEsol": 204.86}, "shifts": [{"from": "free HfCl4's Cl bonded to Hf", "eV": {"r²SCAN": -1.32, "HSE06": -1.32, "PBEsol": -1.28}, "initial-state_part_in_r²SCAN_eV": -0.35, "final-state_part_in_r²SCAN_eV": -0.97}], "in_r²SCAN": {"bader_charge_without_and_with_the_hole_e": [-0.53, 0.15], "species'_gain_of_bader_electrons_with_the_hole": 0.14, "correction_for_the_hole's_images_already_included_eV": 3.82}}, {"line": "Al 2p3/2", "atom": "Al4", "which_is": "surface Al bonded to 3 N, and to Cl of the species", "atoms_like_it_with_itself": 2, "bond_lengths_ang": {"N": [1.87, 1.88, 1.9], "species Cl": [2.3]}, "height_over_the_clean_face's_outermost_heavy_atom_ang": -1.7, "binding_energy_eV": {"r²SCAN": 80.36, "HSE06": 80.39, "PBEsol": 80.16}, "shifts": [{"from": "the substrate's own line", "eV": {"r²SCAN": 0.32, "HSE06": 0.33, "PBEsol": 0.28}, "initial-state_part_in_r²SCAN_eV": 0.25, "final-state_part_in_r²SCAN_eV": 0.07}], "in_r²SCAN": {"bader_charge_without_and_with_the_hole_e": [2.39, 2.61], "correction_for_the_hole's_images_already_included_eV": 3.2}}, {"line": "F 1s", "atom": "F5", "which_is": "surface F bonded to Al, and to Hf of the species", "atoms_like_it_with_itself": 2, "bond_lengths_ang": {"Al": [1.72], "species Hf": [2.12]}, "height_over_the_clean_face's_outermost_heavy_atom_ang": -0.2, "binding_energy_eV": {"r²SCAN": 692.48, "HSE06": 692.43, "PBEsol": 692.36}, "in_r²SCAN": {"bader_charge_without_and_with_the_hole_e": [-0.84, -0.06], "range_of_the_like_atoms'_initial-state_shifts_from_this_one_eV": [0.0, 0.05], "correction_for_the_hole's_images_already_included_eV": 3.42}}, {"line": "Al 2p3/2", "atom": "Al6", "which_is": "surface Al bonded to F and 3 N", "atoms_like_it_with_itself": 2, "bond_lengths_ang": {"F": [1.65], "N": [1.91, 1.92, 1.92]}, "height_over_the_clean_face's_outermost_heavy_atom_ang": -1.7, "binding_energy_eV": {"r²SCAN": 79.74, "HSE06": 79.76, "PBEsol": 79.56}, "shifts": [{"from": "the substrate's own line", "eV": {"r²SCAN": -0.31, "HSE06": -0.3, "PBEsol": -0.32}, "initial-state_part_in_r²SCAN_eV": -0.7, "final-state_part_in_r²SCAN_eV": 0.39}], "in_r²SCAN": {"bader_charge_without_and_with_the_hole_e": [2.43, 2.77], "range_of_the_like_atoms'_initial-state_shifts_from_this_one_eV": [0.0, 0.54], "correction_for_the_hole's_images_already_included_eV": 3.18}}, {"line": "Al 2p3/2", "atom": "Al7", "which_is": "surface Al bonded to 3 N and F", "atoms_like_it_with_itself": 1, "bond_lengths_ang": {"N": [1.86, 1.87, 1.91], "F": [1.92]}, "height_over_the_clean_face's_outermost_heavy_atom_ang": -1.8, "binding_energy_eV": {"r²SCAN": 80.88, "HSE06": 80.93, "PBEsol": 80.66}, "shifts": [{"from": "the substrate's own line", "eV": {"r²SCAN": 0.84, "HSE06": 0.87, "PBEsol": 0.78}, "initial-state_part_in_r²SCAN_eV": 0.56, "final-state_part_in_r²SCAN_eV": 0.28}], "in_r²SCAN": {"bader_charge_without_and_with_the_hole_e": [2.43, 2.69], "correction_for_the_hole's_images_already_included_eV": 3.13}}, {"line": "F 1s", "atom": "F8", "which_is": "surface F bonded to Al", "atoms_like_it_with_itself": 3, "bond_lengths_ang": {"Al": [1.65]}, "height_over_the_clean_face's_outermost_heavy_atom_ang": 0.0, "binding_energy_eV": {"r²SCAN": 690.16, "HSE06": 690.11, "PBEsol": 690.16}, "in_r²SCAN": {"bader_charge_without_and_with_the_hole_e": [-0.85, -0.01], "range_of_the_like_atoms'_initial-state_shifts_from_this_one_eV": [-0.07, 0.13], "correction_for_the_hole's_images_already_included_eV": 3.34}}], "agreement_of_the_functionals": {"shifts_whose_sign_they_agree_on": 6, "shifts_whose_sign_they_disagree_on": 0, "their_mean_span": "0.06 eV, or 10% of the shifts' mean size"}, "clean_face's_top_atoms'_binding_energies_in_r²SCAN_eV": ["F bonded to Al, 0.0 Å deep: 690.78", "Al bonded to 3 N and 2 F, 1.7 Å deep: 81.33", "F bonded to 2 Al, 0.5 Å deep: 692.13", "Al bonded to F and 3 N, 1.7 Å deep: 80.08", "Al bonded to F and 3 N, 1.8 Å deep: 80.69"], "structure": {"about": "In Å, with z along the outward normal. The atoms with lines are numbered, and the rest of the species and the slab's nearest atoms follow.", "cell_ang": [[10.752, 0.0, 0.0], [-5.376, 9.311, 0.0], [0.0, 0.0, 24.0]], "atoms": ["Hf1 0.00 0.00 0.00", "Cl2 1.24 -2.10 -0.84", "Cl3 1.51 0.90 1.47", "Al4 1.23 -2.31 -3.13", "F5 -1.22 -0.76 -1.56", "Al6 1.26 -5.45 -3.08", "Al7 -4.12 -2.16 -3.21", "F8 1.31 -5.51 -1.43", "Cl -1.39 2.07 -0.85", "Cl -1.53 -0.87 1.48", "Al -1.45 -0.77 -3.26", "N -5.12 -0.76 -3.93", "N 3.00 -2.32 -3.75", "N -2.35 -2.30 -3.80", "N 0.35 -3.88 -3.70", "N 0.36 -0.77 -3.79", "N 3.06 -5.42 -3.72", "N -4.99 -3.78 -3.69", "N 0.38 -7.05 -3.70", "F -3.75 -0.75 -1.95", "F 1.19 0.77 -1.57", "Al -1.43 2.34 -3.13", "Al -4.14 0.63 -3.21", "N -2.34 0.80 -3.76", "F -1.62 -3.66 -1.48", "Al -5.06 -0.76 -5.74", "Al -2.35 -2.32 -5.67", "Al 0.34 -3.87 -5.60", "Al 3.02 -2.32 -5.64", "Al -5.02 -3.84 -5.60", "Al -6.85 -0.76 -3.20", "N -4.14 -2.31 -6.28", "Al 0.35 -6.98 -5.61", "Al 3.04 -5.41 -5.61"]}, "run_times": ["the ground state of a slab in VASP, in PBEsol and then r²SCAN and then HSE06, with its answer to a field (119 atoms): 1,070 s on 16 vCPUs (Intel Xeon).", "a core hole of a slab in VASP, in PBEsol and then r²SCAN and then HSE06, 8 runs (119 atoms): 449 to 839 s each on 16 vCPUs (AMD EPYC, Intel Xeon)."]}